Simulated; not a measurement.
{"material": "amorphous Sn₇₄In₁₅Zn₁₁ oxide", "family": "amorphous oxide semiconductors", "design": {"base": "Sn", "second": "In", "second_percent": 15, "third": "Zn", "third_percent": 11, "fourth": null, "fourth_percent": 0}, "nominal_atomic_percent": {"In": 5.33, "O": 64.48, "Sn": 26.29, "Zn": 3.91}, "method": "One cell of this glass, which learned potentials quenched from the melt and DFT then relaxed. One cell's values scatter about the glass's. Springs kept the hot anions from pairing. So fast a quench leaves more disorder than a real glass has, and the composition may really crystallise or unmix. VASP then calculated the cells in r²SCAN+rVV10 at one k-point, without spin. A cell counts as relaxed if no force is over 0.15 eV/Å. A learned potential proposes how the ions follow a strain or a field, and directions in which it slides are pinned. That can leave one cell's modulus a fifth too high. The moduli are Voigt's averages, an upper bound. Neighbours are counted within 1.32 times the cation's usual distance to its three nearest anions, and their means are over the cations. The mean bond length averages each kind of bond's median. The formation energy is from the elements' crystals and molecules, whose runs had their own cutoff and k-meshes, with no correction. The electrons' responses are plain r²SCAN's. ε∞ is from our DFT code, by perturbation theory on a 3×3×3 mesh, with the cells as VASP had relaxed them. The ions' part of κ is VASP's, with Born charges from a finite field at one k-point. The spectrum is VASP's, of independent electrons on a 3×3×3 mesh, with the empty bands raised by HSE06's shift. Tauc's line is fitted where α is 30,000 to 200,000 per cm, and no gap is given where it ends well below the cells' lowest transitions. The index is at 633 nm, from our DFT code's ε∞, with that spectrum's dispersion.", "check_against_measurements": {"summary": "Against measurements on dense films and bulk glasses of oxides and oxynitrides, this method's mean error, and its root-mean-square error in a change, were: density 1% low and 5% (45 cases); Young's modulus 18% low and 21% (29 cases); index 1% high and 3% (34 cases); dielectric constant κ 3% low and 37% (76 cases); Tauc gap 13% low and 23% (31 cases, and 1 with no value). Over amorphous materials of all sorts, they were 1% high and 2% for 50 bond lengths, and 1% high and 13% for 53 coordination numbers. No formation energy or thermal conductivity was compared. Those cases had ε∞ from VASP's finite field at one k-point, so the index and κ with our DFT code's ε∞ haven't been compared with measurements.", "properties": {"density": {"bar": "met", "least_change_taken_as_resolved": "12%"}, "Young's modulus": {"bar": "missed, with an error in a change of 21% (23% among films), against a bar of 11% and 64% for predicting no change", "least_change_taken_as_resolved": "26%"}, "refractive index": {"bar": "missed, with an error in a change of 4.1% among films, against a bar of 3.5% and 19% for predicting no change", "least_change_taken_as_resolved": "7%"}, "dielectric constant κ": {"bar": "missed, with an error in a change of 37% (45% among films), against a bar of 15% and 90% for predicting no change", "least_change_taken_as_resolved": "57%"}, "mean bond length": {"bar": "missed, with an error in a change of 2.7% among films, against a bar of 2% and 22% for predicting no change", "least_change_taken_as_resolved": "4%"}, "mean coordination number": {"bar": "missed, with an error in a change of 13% (15% among films), against a bar of 10% and 69% for predicting no change", "least_change_taken_as_resolved": "17%"}}}, "atoms_in_the_cell": {"In": 6, "O": 65, "Sn": 26, "Zn": 4}, "density_g_per_cm3": 6.677, "youngs_modulus_gpa": 119.242, "mean_coordination": 5.861, "mean_bond_length_angstrom": 2.087, "formation_energy_ev_per_atom": -1.726, "static_dielectric_constant": 22.42, "refractive_index": 2.179, "bulk_modulus_gpa": 122.474, "shear_modulus_gpa": 44.569, "electronic_dielectric_constant": 4.473, "hse06_gap_between_levels_at_gamma_ev": 2.148, "failures": [], "structure_from_the_learned_potential": {"cubic_cell_side_angstrom": 10.841, "positions_angstrom": {"In": [[0.679, 0.548, 3.384], [0.252, 8.791, 9.266], [8.077, 7.679, 7.161], [5.228, 4.954, 2.266], [8.73, 6.033, 4.15], [5.706, 2.384, 7.177]], "O": [[1.42, 8.126, 1.51], [6.69, 3.211, 5.455], [8.299, 8.564, 1.267], [2.278, 4.984, 8.662], [9.428, 8.912, 6.05], [4.732, 7.705, 4.227], [9.683, 4.09, 4.556], [1.327, 8.559, 7.489], [1.382, 5.003, 1.061], [1.196, 2.915, 10.296], [7.287, 2.89, 9.686], [0.966, 0.722, 1.162], [7.294, 1.084, 7.512], [6.778, 8.332, 9.415], [5.743, 4.422, 7.639], [7.218, 5.74, 9.631], [2.087, 1.509, 5.035], [3.837, 3.003, 6.256], [6.267, 6.825, 6.432], [7.883, 8.21, 4.012], [9.913, 6.564, 0.332], [1.543, 7.158, 9.784], [0.868, 3.232, 6.806], [2.54, 10.461, 2.857], [4.646, 1.53, 4.161], [0.914, 10.318, 5.515], [5.579, 9.889, 2.824], [6.742, 5.774, 3.677], [10.437, 0.814, 8.256], [1.932, 7.85, 4.341], [4.047, 7.874, 8.353], [3.571, 6.218, 2.328], [4.281, 2.797, 9.141], [4.316, 5.911, 10.393], [8.154, 10.654, 9.554], [5.015, 10.094, 9.84], [1.89, 4.671, 4.365], [1.171, 2.651, 2.873], [2.234, 1.335, 7.958], [9.929, 4.369, 8.874], [9.263, 0.187, 2.571], [6.565, 9.22, 6.871], [3.503, 6.522, 6.281], [6.984, 0.919, 1.124], [9.028, 2.907, 6.875], [4.773, 0.526, 7.607], [8.598, 5.812, 6.249], [7.428, 0.553, 4.659], [0.525, 6.3, 6.581], [3.452, 0.996, 0.435], [3.703, 3.306, 2.225], [9.28, 7.804, 8.831], [3.694, 9.616, 5.796], [7.458, 2.661, 2.975], [10.395, 9.51, 0.254], [4.534, 4.726, 4.369], [3.645, 8.429, 0.618], [6.149, 3.93, 0.802], [9.44, 4.018, 1.241], [6.13, 7.088, 1.138], [10.53, 9.068, 3.598], [9.396, 1.638, 10.727], [9.995, 1.119, 4.954], [1.898, 10.256, 9.797], [10.386, 6.352, 3.072]], "Sn": [[8.734, 1.866, 8.679], [6.196, 0.937, 3.048], [8.702, 10.606, 0.67], [6.262, 8.027, 2.888], [10.322, 7.974, 1.851], [3.129, 3.038, 4.207], [6.063, 5.06, 5.678], [7.88, 2.823, 0.899], [0.52, 8.373, 5.629], [8.145, 7.227, 10.467], [2.31, 9.991, 0.953], [6.499, 10.326, 8.509], [4.819, 8.178, 6.452], [2.534, 6.615, 0.646], [3.071, 6.258, 4.305], [5.748, 4.412, 9.682], [10.194, 4.616, 6.845], [2.662, 3.305, 7.851], [0.625, 1.181, 6.522], [5.013, 7.882, 10.164], [2.252, 6.783, 7.888], [8.464, 2.469, 4.85], [2.204, 2.493, 1.145], [8.869, 9.998, 4.36], [3.606, 0.612, 9.298], [10.705, 4.625, 10.646]], "Zn": [[3.734, 0.641, 5.782], [0.312, 4.446, 3.12], [0.465, 1.055, 10.068], [3.432, 9.255, 3.929]]}}, "structure_relaxed_by_dft": {"cubic_cell_side_angstrom": 10.808, "positions_angstrom": {"In": [[0.632, 0.674, 3.341], [0.183, 8.72, 9.225], [7.988, 7.683, 7.153], [5.266, 4.681, 2.454], [8.668, 6.155, 4.1], [5.728, 2.421, 7.3]], "O": [[1.49, 7.962, 1.628], [6.613, 3.174, 5.473], [8.451, 8.493, 1.281], [2.013, 5.031, 8.555], [9.335, 8.912, 6.081], [4.658, 7.747, 4.241], [9.602, 4.112, 4.507], [1.243, 8.515, 7.446], [1.486, 4.901, 0.969], [1.314, 2.917, 10.085], [7.203, 2.876, 9.651], [0.94, 0.828, 1.023], [7.41, 1.133, 7.675], [6.707, 8.018, 9.106], [5.83, 4.485, 7.683], [7.426, 5.499, 9.961], [2.037, 1.506, 4.987], [3.779, 2.95, 6.377], [6.182, 6.896, 6.395], [7.727, 8.243, 3.989], [9.949, 6.516, 0.249], [1.595, 7.197, 9.804], [0.839, 3.192, 6.778], [2.372, 10.433, 2.793], [4.624, 1.534, 4.22], [0.816, 10.259, 5.42], [5.419, 9.871, 2.802], [6.694, 5.836, 3.566], [10.356, 0.882, 8.181], [1.931, 7.829, 4.341], [3.986, 8.057, 8.33], [3.728, 6.139, 2.323], [4.254, 2.885, 9.168], [4.314, 5.974, 10.238], [8.264, 10.028, 9.671], [5.192, 10.088, 9.906], [1.909, 4.674, 4.356], [1.116, 2.682, 2.795], [2.256, 1.252, 7.921], [9.881, 4.142, 8.79], [9.396, 0.159, 2.592], [6.553, 9.321, 6.804], [3.473, 6.577, 6.305], [7.073, 0.854, 1.175], [8.918, 3.001, 6.743], [4.861, 0.539, 7.693], [8.396, 5.762, 6.169], [7.386, 0.555, 4.564], [0.384, 6.302, 6.407], [3.471, 1.009, 0.443], [3.687, 3.213, 2.317], [9.303, 7.587, 8.753], [3.635, 9.698, 5.787], [7.319, 2.734, 2.943], [10.608, 9.458, 0.342], [4.559, 4.721, 4.512], [3.608, 8.454, 0.627], [6.026, 3.808, 0.824], [9.466, 3.9, 1.164], [6.183, 7.371, 0.955], [10.354, 8.786, 3.658], [9.304, 1.573, 10.578], [9.914, 1.159, 4.951], [1.958, 10.177, 9.708], [10.323, 6.193, 2.984]], "Sn": [[8.841, 2.228, 8.613], [6.086, 0.922, 3.015], [8.82, 10.543, 0.693], [6.11, 7.995, 2.848], [10.356, 7.831, 1.836], [3.14, 3.048, 4.317], [6.176, 5.08, 5.759], [7.828, 2.799, 0.858], [0.452, 8.299, 5.575], [8.105, 7.257, 10.418], [2.119, 9.901, 0.912], [6.659, 10.296, 8.531], [4.786, 8.281, 6.43], [2.63, 6.564, 0.663], [3.105, 6.264, 4.309], [5.744, 4.475, 9.719], [10.158, 4.604, 6.644], [2.548, 3.269, 7.998], [0.621, 1.141, 6.472], [4.995, 7.995, 10.12], [2.304, 6.856, 7.918], [8.373, 2.477, 4.771], [2.21, 2.524, 1.096], [8.83, 9.95, 4.37], [3.655, 0.552, 9.319], [10.69, 4.639, 10.555]], "Zn": [[3.718, 0.749, 5.926], [0.288, 4.396, 3.124], [0.513, 1.061, 9.9], [3.327, 9.331, 3.93]]}}, "run_times": ["melt and quench on the learned potential PET-MAD-S 1.6, 6 runs (99 to 101 atoms): 7,591 to 13,020 s each on 4 vCPUs (AMD EPYC, Intel Xeon).", "r²SCAN response to a field in our DFT code, 4 runs (99 to 101 atoms): 28 to 34 s each on one H100."]}